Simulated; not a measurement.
{"formula": "Sr4CrN4", "space_group": "Pnma", "property": "spin–orbit splittings at the band edges", "method": {"name": "r²SCAN with spin–orbit coupling", "program": "dft", "known_error": "In our tests on 11 semiconductors with no atom heavier than tellurium, r²SCAN's split-off energies were typically 5% under the measured ones (in Carrier and Wei, arXiv:cond-mat/0403409), while its gaps are usually too narrow, and its spin splittings have had only one test against measurement (Sakano et al., arXiv:1205.3005)."}, "notes": ["The bands, and so the gap, were made self-consistent with spin–orbit coupling, with no atom moved.", "The crystal has an inversion, which with time reversal keeps every level twofold, so no band's spins are split.", "Coordinates of k are in the reciprocal axes of the conventional cell.", "The remaining notes are on the crystal's structure and ground state.", "The gap in r²SCAN is typically 20 to 30% too narrow, by our tests."], "structure": {"cell": {"a": 11.714, "b": 5.232, "c": 11.58}, "sites": [["Sr", "4c", 0.0544, 0.25, 0.1112], ["Sr", "4c", 0.2244, 0.25, 0.4774], ["Sr", "4c", 0.3639, 0.25, 0.1641], ["Sr", "4c", 0.4101, 0.25, 0.8159], ["Cr", "4c", 0.1354, 0.25, 0.8534], ["N", "4c", 0.0698, 0.25, 0.3335], ["N", "4c", 0.1726, 0.25, 0.7098], ["N", "4c", 0.2331, 0.25, 0.9667], ["N", "4c", 0.4959, 0.25, 0.6094]], "relaxed_in": "r²SCAN", "starting_structure": "a calculated one from the Materials Project"}, "values": {"r²SCAN_gap_without_the_coupling_eV": 1.26, "r²SCAN_gap_with_the_coupling_eV": 1.26, "valence_top_at": "Γ", "conduction_bottom_at": "zone-boundary point k = (0, 0.5, 0.5)", "valence_spin_splitting_meV": 0, "valence_spin_splitting_coefficient_α_eV_Å": 0, "conduction_spin_splitting_meV": 0, "conduction_spin_splitting_coefficient_α_eV_Å": 0}, "ground_state": {"method": "r²SCAN", "program": "dft", "energy_above_hull_meV_per_atom": 78, "magnetic_order": "none"}, "notes_on_the_results": {"notes": ["Without the coupling, neither edge is a threefold level that lies clear of the other bands, so no split-off energy is given."]}, "run_times": {"this_property": ["r²SCAN+SOC single point with band energies (36 atoms, 12 k-points, with a search for the band edges over many further k-points): 42 s on 16 vCPUs (AMD EPYC)."]}}